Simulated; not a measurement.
{"formula": "Li5TaO5", "space_group": "C2/m", "property": "point defect", "of": {"defect": "Tm on Li's site", "site": ["Li", "4i", 0.2856, 0, 0.1535]}, "method": {"name": "HSE06 supercell at one k-point, with the atoms held where r²SCAN left them after a search in PBEsol, and corrected for its size, with the 4f electrons of Tm held in the core, as many as Tm³⁺ has", "program": "VASP 6.6.1, with our DFT code for the band gap and the permittivities, and pydefect 0.10.1 for the correction", "known_error": "This sort of defect wasn't checked systematically, but donors' levels deeper than 0.1 eV were 0.3 eV from measured ones on average, and anion vacancies' 0.5 eV; any level at which the 4f shell of Tm gains or loses an electron is missing, and so is any charge that needs one."}, "notes": ["Charges from +2 to 0 were calculated, in a supercell of 88 atoms whose images lie 9.7 Å apart. There, at one mean-value k-point, away from Γ, VASP relaxed twelve defect structures with PBEsol, and then, with r²SCAN, the best at each charge that the defect held. A relaxation stops, often at its first step in the second functional, once it is predicted to gain under 4 meV more in the first or 8 meV in the second, and that gain is counted. One that runs out of steps may have up to 50 meV left. The size correction (after Kumagai and Oba) uses a static permittivity of 12 to 33 by axis. Of three sites it is on the one that is lowest at a charge of +2, by 0.55 and 0.96 eV in PBEsol. Its other charges were started only there, and on another site its levels may differ.", "The 4f electrons of Tm are held in the core, so any band edge, level or trapping that they would bring is left out.", "Only the nearest neighbours are listed, so longer bonds may be left out.", "In such a compound of Ta, HSE06's gap may be too wide as well as too narrow, and the levels' depths err with it.", "The remaining notes are on the crystal's structure and ground state.", "In a wide-gap oxide of Ti, V, Nb, Ta, Mo or W, the gap in r²SCAN is typically 0 to 15% below the measured edge of absorption, by our tests."], "caution": "Some of these results are doubtful; see the notes after them.", "values": {"host_band_gap_eV": 5.37, "stable_charges": [2, 1, 0], "further_charges_may_be_stable": true, "transition_levels": [{"charges": "+2/+1", "above_valence_band_eV": 4.41, "below_conduction_band_eV": 0.96}, {"charges": "+1/0", "above_valence_band_eV": null, "below_conduction_band_eV": null}]}, "structure": {"cell": {"a": 9.709, "b": 3.993, "c": 5.794, "beta": 108.64}, "sites": [["Li", "2a", 0, 0, 0], ["Li", "4i", 0.2856, 0, 0.1535], ["Li", "4i", 0.3081, 0, 0.6393], ["Ta", "2c", 0, 0, 0.5], ["O", "2d", 0, 0.5, 0.5], ["O", "4i", 0.1459, 0, 0.3265], ["O", "4i", 0.1569, 0, 0.8177]], "relaxed_in": "r²SCAN", "starting_structure": "a calculated one from the Materials Project"}, "ground_state": {"method": "r²SCAN", "program": "our DFT code", "energy_above_hull_meV_per_atom": 4, "magnetic_order": "none"}, "notes_on_the_results": {"notes": ["VASP then ran HSE06 on three of the defect's structures and on the perfect cell, with the atoms held. Those are the states that were stable in r²SCAN or might become so, and the hybrid hasn't tested any other charge. The valence-band top is the perfect cell's highest level, moved by r²SCAN's step from its k-point to the true top, and the gap of 5.4 eV is HSE06's by our DFT code. These values leave out spin–orbit coupling, which narrows the ground state's gap by 0.05 eV.", "As the Fermi level rises through the gap, the defect's charge goes from +2 to +1, then 0. (+2/+1) lies 4.41 eV above the valence-band top and 0.96 eV below the conduction-band bottom. (+1/0) isn't settled: at a charge of 0, a further electron may well be held like the one before it, but this method can't show by how much. It isn't known whether the defect can turn negative.", "Counting from the valence-band top, the study from r²SCAN's energies, in the same gap, has (+2/+1) at 4.39 eV; (+1/0) at 5.24 eV. Not all of that study's levels are settled.", "At a charge of +2, it has 5 O at 2.05 to 2.24 Å, where Li had 5 O at 1.93 to 2.39 Å. At a charge of +1, with one unpaired electron and 53% of the atoms' spin on one Tm, it has 5 O at 2.06 to 2.26 Å, where Li had 5 O at 1.93 to 2.39 Å, and lies 0.3 Å off the site.", "These further numbers aren't settled. By HSE06's own states, at +2, +1 and 0, (+1/0) lies 0.03 eV inside the conduction band.", "The remaining notes are on the crystal's structure and ground state.", "Learned potentials relaxed some other structures of this formula and put them higher, and DFT didn't calculate them, so one may still be lower."]}, "run_times": {"this_property": ["Our DFT code, r²SCAN single point (11 atoms, 100 k-points): 6 s on 4 vCPUs (AMD EPYC).", "Our DFT code, HSE06 single point with band energies (11 atoms, 50 k-points, bands at 5 k-points): 25 s on 16 vCPUs (AMD EPYC).", "Our DFT code, r²SCAN single point with band energies (11 atoms, 240 k-points, bands at 4 k-points): 8 s on 4 vCPUs (AMD EPYC).", "Our DFT code, r²SCAN DFPT Γ-point phonons, permittivity and Born charges with their ground state (11 atoms, 100 k-points, further k-points of its own for the field's response): 19 s on 16 vCPUs (AMD EPYC).", "pydefect, finite-size charge corrections, 11 runs: 2 to 5 s each on 4 vCPUs (AMD EPYC), summing to 31 s.", "Its runs, timed or not, include those on the perfect crystal, and the semilocal search for the defect's structures."]}}